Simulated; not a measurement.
{"series": "on β-Si₃N₄(0001) with 6.0 NH₂ and 6.0 NH per nm²: first HfCl₄ binds at N–H and loses Cl as HCl; and in this step NH₃ replaces the grafted group's Cl with NH₂, releasing HCl, with or without a helper, whose own adsorption counts in energies from the gas", "what_changes": "the helping molecule", "about": "These values are gathered from the members' own records, and the series may have further members that aren't given here. A pair of members is compared in the methods that have both. The methods disagree on it if two put it in opposite orders, each by more than any stated margin, and it's otherwise too close to tell if one is within that margin. Signs are counted likewise. A percentage is null where the mean size is within the margin. Agreement between methods doesn't show that they're right.", "quantities": [{"quantity": "the barrier from the lowest earlier minimum on the surface to the saddle, in eV", "methods_and_checks": ["Plane-wave PAW DFT on slabs in the DFT code, with no zero-point terms. A learned potential proposed the structures, r²SCAN+rVV10 converged them, and any other method is a single point on those. This sort of step missed our check against measurements. Against 4 measured apparent activation energies, of silanes with silica's OH and of water with Al–CH₃, with zero-point terms added, r²SCAN+rVV10 was off by 0.27 eV on average (31% of their mean size), and too low in 2. On the same structures the error was 0.26 eV (30%) in HSE06-D3(BJ), 0.28 eV (33%) in rev-vdW-DF2, 0.48 eV (56%) in RPBE. Of 5 differences over 0.3 eV between those cases, r²SCAN+rVV10 had the right sign in 3, and was off by 0.45 eV (55%) on average. One reference was measured in supercritical CO₂, and one is our slope through two measured rates. No barrier of a metal precursor, or on a nitride, was checked. As a rough test of energies, one molecule's ligand exchanges in r²SCAN+rVV10 released this share of a whole cycle's measured heat, which includes the film's condensation: 72% for Al₂O₃. RPBE has no dispersion term, so can put a state that dispersion binds, as it does a large adsorbed molecule, far too high. The methods' agreement is therefore also counted without it."], "members": [{"member": "none", "r²SCAN+rVV10": 1.36, "HSE06-D3(BJ)": 1.45, "rev-vdW-DF2": 1.38, "RPBE": 1.47, "ωB97M-V": 1.34}, {"member": "one NH₃ from the gas, which leaves bound to the hydrogen halide", "r²SCAN+rVV10": 0.57, "HSE06-D3(BJ)": 0.62, "rev-vdW-DF2": 0.6, "RPBE": 0.88, "ωB97M-V": 0.66}], "agreement": {"margin": 0.03, "all methods but RPBE": {"on_each_member's_sign": {"agree": 2, "disagree": 0}, "on_each_pair's_order": {"agree": 1, "disagree": 0}}, "all methods": {"on_each_member's_sign": {"agree": 2, "disagree": 0}, "on_each_pair's_order": {"agree": 1, "disagree": 0}}, "HSE06-D3(BJ) against r²SCAN+rVV10": {"on_each_member's_sign": {"agree": 2, "disagree": 0}, "on_each_pair's_order": {"agree": 1, "disagree": 0}, "mean_difference": 0.07, "mean_absolute_difference_as_percent_of_the_mean_size": 7.3, "mean_absolute_difference_in_changes_between_members_as_percent_of_their_mean_size": 5.1}, "rev-vdW-DF2 against r²SCAN+rVV10": {"on_each_member's_sign": {"agree": 2, "disagree": 0}, "on_each_pair's_order": {"agree": 1, "disagree": 0}, "mean_difference": 0.025, "mean_absolute_difference_as_percent_of_the_mean_size": 2.6, "mean_absolute_difference_in_changes_between_members_as_percent_of_their_mean_size": 1.3}, "ωB97M-V against r²SCAN+rVV10": {"on_each_member's_sign": {"agree": 2, "disagree": 0}, "on_each_pair's_order": {"agree": 1, "disagree": 0}, "mean_difference": 0.035, "mean_absolute_difference_as_percent_of_the_mean_size": 5.7, "mean_absolute_difference_in_changes_between_members_as_percent_of_their_mean_size": 13.9}, "RPBE against r²SCAN+rVV10": {"on_each_member's_sign": {"agree": 2, "disagree": 0}, "on_each_pair's_order": {"agree": 1, "disagree": 0}, "mean_difference": 0.21, "mean_absolute_difference_as_percent_of_the_mean_size": 21.8, "mean_absolute_difference_in_changes_between_members_as_percent_of_their_mean_size": 25.3}}}, {"quantity": "the largest rise on the whole way from the reactants to the products, any desorption included, in eV", "methods_and_checks": ["Plane-wave PAW DFT on slabs in the DFT code, with no zero-point terms. A learned potential proposed the structures, r²SCAN+rVV10 converged them, and any other method is a single point on those. This sort of step missed our check against measurements. Against 4 measured apparent activation energies, of silanes with silica's OH and of water with Al–CH₃, with zero-point terms added, r²SCAN+rVV10 was off by 0.27 eV on average (31% of their mean size), and too low in 2. On the same structures the error was 0.26 eV (30%) in HSE06-D3(BJ), 0.28 eV (33%) in rev-vdW-DF2, 0.48 eV (56%) in RPBE. Of 5 differences over 0.3 eV between those cases, r²SCAN+rVV10 had the right sign in 3, and was off by 0.45 eV (55%) on average. One reference was measured in supercritical CO₂, and one is our slope through two measured rates. No barrier of a metal precursor, or on a nitride, was checked. As a rough test of energies, one molecule's ligand exchanges in r²SCAN+rVV10 released this share of a whole cycle's measured heat, which includes the film's condensation: 72% for Al₂O₃. RPBE has no dispersion term, so can put a state that dispersion binds, as it does a large adsorbed molecule, far too high. The methods' agreement is therefore also counted without it."], "members": [{"member": "none", "r²SCAN+rVV10": 1.73, "HSE06-D3(BJ)": 1.79, "rev-vdW-DF2": 1.65, "RPBE": 1.47, "ωB97M-V": 1.71}, {"member": "one NH₃ from the gas, which leaves bound to the hydrogen halide", "r²SCAN+rVV10": 1.67, "HSE06-D3(BJ)": 1.74, "rev-vdW-DF2": 1.58, "RPBE": 1.14, "ωB97M-V": 1.78}], "agreement": {"margin": 0.03, "all methods but RPBE": {"on_each_member's_sign": {"agree": 2, "disagree": 0}, "on_each_pair's_order": {"agree": 0, "disagree": 1}}, "all methods": {"on_each_member's_sign": {"agree": 2, "disagree": 0}, "on_each_pair's_order": {"agree": 0, "disagree": 1}}, "HSE06-D3(BJ) against r²SCAN+rVV10": {"on_each_member's_sign": {"agree": 2, "disagree": 0}, "on_each_pair's_order": {"agree": 1, "disagree": 0}, "mean_difference": 0.065, "mean_absolute_difference_as_percent_of_the_mean_size": 3.8, "mean_absolute_difference_in_changes_between_members_as_percent_of_their_mean_size": 16.7}, "rev-vdW-DF2 against r²SCAN+rVV10": {"on_each_member's_sign": {"agree": 2, "disagree": 0}, "on_each_pair's_order": {"agree": 1, "disagree": 0}, "mean_difference": -0.085, "mean_absolute_difference_as_percent_of_the_mean_size": 5.0, "mean_absolute_difference_in_changes_between_members_as_percent_of_their_mean_size": 16.7}, "ωB97M-V against r²SCAN+rVV10": {"on_each_member's_sign": {"agree": 2, "disagree": 0}, "on_each_pair's_order": {"agree": 0, "disagree": 1}, "mean_difference": 0.045, "mean_absolute_difference_as_percent_of_the_mean_size": 3.8, "mean_absolute_difference_in_changes_between_members_as_percent_of_their_mean_size": 216.7}, "RPBE against r²SCAN+rVV10": {"on_each_member's_sign": {"agree": 2, "disagree": 0}, "on_each_pair's_order": {"agree": 1, "disagree": 0}, "mean_difference": -0.395, "mean_absolute_difference_as_percent_of_the_mean_size": 23.2, "mean_absolute_difference_in_changes_between_members_as_percent_of_their_mean_size": 450.0}}}, {"quantity": "the saddle's energy from the gas, in eV", "methods_and_checks": ["Plane-wave PAW DFT on slabs in the DFT code, with no zero-point terms. A learned potential proposed the structures, r²SCAN+rVV10 converged them, and any other method is a single point on those. This sort of step missed our check against measurements. Against 4 measured apparent activation energies, of silanes with silica's OH and of water with Al–CH₃, with zero-point terms added, r²SCAN+rVV10 was off by 0.27 eV on average (31% of their mean size), and too low in 2. On the same structures the error was 0.26 eV (30%) in HSE06-D3(BJ), 0.28 eV (33%) in rev-vdW-DF2, 0.48 eV (56%) in RPBE. Of 5 differences over 0.3 eV between those cases, r²SCAN+rVV10 had the right sign in 3, and was off by 0.45 eV (55%) on average. One reference was measured in supercritical CO₂, and one is our slope through two measured rates. No barrier of a metal precursor, or on a nitride, was checked. As a rough test of energies, one molecule's ligand exchanges in r²SCAN+rVV10 released this share of a whole cycle's measured heat, which includes the film's condensation: 72% for Al₂O₃. RPBE has no dispersion term, so can put a state that dispersion binds, as it does a large adsorbed molecule, far too high. The methods' agreement is therefore also counted without it."], "members": [{"member": "none", "r²SCAN+rVV10": 0.84, "HSE06-D3(BJ)": 0.9, "rev-vdW-DF2": 0.88, "RPBE": 1.28, "ωB97M-V": 0.85}, {"member": "one NH₃ from the gas, which leaves bound to the hydrogen halide", "r²SCAN+rVV10": -0.37, "HSE06-D3(BJ)": -0.33, "rev-vdW-DF2": -0.3, "RPBE": 0.57, "ωB97M-V": -0.24}], "agreement": {"margin": 0.03, "all methods but RPBE": {"on_each_member's_sign": {"agree": 2, "disagree": 0}, "on_each_pair's_order": {"agree": 1, "disagree": 0}}, "all methods": {"on_each_member's_sign": {"agree": 1, "disagree": 1}, "on_each_pair's_order": {"agree": 1, "disagree": 0}}, "HSE06-D3(BJ) against r²SCAN+rVV10": {"on_each_member's_sign": {"agree": 2, "disagree": 0}, "on_each_pair's_order": {"agree": 1, "disagree": 0}, "mean_difference": 0.05, "mean_absolute_difference_as_percent_of_the_mean_size": 8.3, "mean_absolute_difference_in_changes_between_members_as_percent_of_their_mean_size": 1.7}, "rev-vdW-DF2 against r²SCAN+rVV10": {"on_each_member's_sign": {"agree": 2, "disagree": 0}, "on_each_pair's_order": {"agree": 1, "disagree": 0}, "mean_difference": 0.055, "mean_absolute_difference_as_percent_of_the_mean_size": 9.1, "mean_absolute_difference_in_changes_between_members_as_percent_of_their_mean_size": 2.5}, "ωB97M-V against r²SCAN+rVV10": {"on_each_member's_sign": {"agree": 2, "disagree": 0}, "on_each_pair's_order": {"agree": 1, "disagree": 0}, "mean_difference": 0.07, "mean_absolute_difference_as_percent_of_the_mean_size": 11.6, "mean_absolute_difference_in_changes_between_members_as_percent_of_their_mean_size": 9.9}, "RPBE against r²SCAN+rVV10": {"on_each_member's_sign": {"agree": 1, "disagree": 1}, "on_each_pair's_order": {"agree": 1, "disagree": 0}, "mean_difference": 0.69, "mean_absolute_difference_as_percent_of_the_mean_size": 114.0, "mean_absolute_difference_in_changes_between_members_as_percent_of_their_mean_size": 41.3}}}, {"quantity": "the adsorption energy, in eV", "methods_and_checks": ["Plane-wave PAW DFT on slabs in the DFT code, with no zero-point terms. A learned potential proposed the structures, r²SCAN+rVV10 converged them, and any other method is a single point on those. This sort of step missed our check against measurements. Against 4 measured apparent activation energies, of silanes with silica's OH and of water with Al–CH₃, with zero-point terms added, r²SCAN+rVV10 was off by 0.27 eV on average (31% of their mean size), and too low in 2. On the same structures the error was 0.26 eV (30%) in HSE06-D3(BJ), 0.28 eV (33%) in rev-vdW-DF2, 0.48 eV (56%) in RPBE. Of 5 differences over 0.3 eV between those cases, r²SCAN+rVV10 had the right sign in 3, and was off by 0.45 eV (55%) on average. One reference was measured in supercritical CO₂, and one is our slope through two measured rates. No barrier of a metal precursor, or on a nitride, was checked. As a rough test of energies, one molecule's ligand exchanges in r²SCAN+rVV10 released this share of a whole cycle's measured heat, which includes the film's condensation: 72% for Al₂O₃. RPBE has no dispersion term, so can put a state that dispersion binds, as it does a large adsorbed molecule, far too high. The methods' agreement is therefore also counted without it."], "members": [{"member": "none", "r²SCAN+rVV10": -0.52, "HSE06-D3(BJ)": -0.55, "rev-vdW-DF2": -0.51, "RPBE": -0.19, "ωB97M-V": -0.49}, {"member": "one NH₃ from the gas, which leaves bound to the hydrogen halide", "r²SCAN+rVV10": -0.94, "HSE06-D3(BJ)": -0.96, "rev-vdW-DF2": -0.9, "RPBE": -0.31, "ωB97M-V": -0.9}], "agreement": {"margin": 0.03, "all methods but RPBE": {"on_each_member's_sign": {"agree": 2, "disagree": 0}, "on_each_pair's_order": {"agree": 1, "disagree": 0}}, "all methods": {"on_each_member's_sign": {"agree": 2, "disagree": 0}, "on_each_pair's_order": {"agree": 1, "disagree": 0}}, "HSE06-D3(BJ) against r²SCAN+rVV10": {"on_each_member's_sign": {"agree": 2, "disagree": 0}, "on_each_pair's_order": {"agree": 1, "disagree": 0}, "mean_difference": -0.025, "mean_absolute_difference_as_percent_of_the_mean_size": 3.4, "mean_absolute_difference_in_changes_between_members_as_percent_of_their_mean_size": 2.4}, "rev-vdW-DF2 against r²SCAN+rVV10": {"on_each_member's_sign": {"agree": 2, "disagree": 0}, "on_each_pair's_order": {"agree": 1, "disagree": 0}, "mean_difference": 0.025, "mean_absolute_difference_as_percent_of_the_mean_size": 3.4, "mean_absolute_difference_in_changes_between_members_as_percent_of_their_mean_size": 7.1}, "ωB97M-V against r²SCAN+rVV10": {"on_each_member's_sign": {"agree": 2, "disagree": 0}, "on_each_pair's_order": {"agree": 1, "disagree": 0}, "mean_difference": 0.035, "mean_absolute_difference_as_percent_of_the_mean_size": 4.8, "mean_absolute_difference_in_changes_between_members_as_percent_of_their_mean_size": 2.4}, "RPBE against r²SCAN+rVV10": {"on_each_member's_sign": {"agree": 2, "disagree": 0}, "on_each_pair's_order": {"agree": 1, "disagree": 0}, "mean_difference": 0.48, "mean_absolute_difference_as_percent_of_the_mean_size": 65.8, "mean_absolute_difference_in_changes_between_members_as_percent_of_their_mean_size": 71.4}}}, {"quantity": "the reaction energy, in eV", "methods_and_checks": ["Plane-wave PAW DFT on slabs in the DFT code, with no zero-point terms. A learned potential proposed the structures, r²SCAN+rVV10 converged them, and any other method is a single point on those. This sort of step missed our check against measurements. Against 4 measured apparent activation energies, of silanes with silica's OH and of water with Al–CH₃, with zero-point terms added, r²SCAN+rVV10 was off by 0.27 eV on average (31% of their mean size), and too low in 2. On the same structures the error was 0.26 eV (30%) in HSE06-D3(BJ), 0.28 eV (33%) in rev-vdW-DF2, 0.48 eV (56%) in RPBE. Of 5 differences over 0.3 eV between those cases, r²SCAN+rVV10 had the right sign in 3, and was off by 0.45 eV (55%) on average. One reference was measured in supercritical CO₂, and one is our slope through two measured rates. No barrier of a metal precursor, or on a nitride, was checked. As a rough test of energies, one molecule's ligand exchanges in r²SCAN+rVV10 released this share of a whole cycle's measured heat, which includes the film's condensation: 72% for Al₂O₃. RPBE has no dispersion term, so can put a state that dispersion binds, as it does a large adsorbed molecule, far too high. The methods' agreement is therefore also counted without it."], "members": [{"member": "none", "r²SCAN+rVV10": 1.21, "HSE06-D3(BJ)": 1.24, "rev-vdW-DF2": 1.14, "RPBE": 1.19, "ωB97M-V": 1.22}, {"member": "one NH₃ from the gas, which leaves bound to the hydrogen halide", "r²SCAN+rVV10": 0.73, "HSE06-D3(BJ)": 0.78, "rev-vdW-DF2": 0.68, "RPBE": 0.84, "ωB97M-V": 0.88}], "agreement": {"margin": 0.03, "all methods but RPBE": {"on_each_member's_sign": {"agree": 2, "disagree": 0}, "on_each_pair's_order": {"agree": 1, "disagree": 0}}, "all methods": {"on_each_member's_sign": {"agree": 2, "disagree": 0}, "on_each_pair's_order": {"agree": 1, "disagree": 0}}, "HSE06-D3(BJ) against r²SCAN+rVV10": {"on_each_member's_sign": {"agree": 2, "disagree": 0}, "on_each_pair's_order": {"agree": 1, "disagree": 0}, "mean_difference": 0.04, "mean_absolute_difference_as_percent_of_the_mean_size": 4.1, "mean_absolute_difference_in_changes_between_members_as_percent_of_their_mean_size": 4.2}, "rev-vdW-DF2 against r²SCAN+rVV10": {"on_each_member's_sign": {"agree": 2, "disagree": 0}, "on_each_pair's_order": {"agree": 1, "disagree": 0}, "mean_difference": -0.06, "mean_absolute_difference_as_percent_of_the_mean_size": 6.2, "mean_absolute_difference_in_changes_between_members_as_percent_of_their_mean_size": 4.2}, "ωB97M-V against r²SCAN+rVV10": {"on_each_member's_sign": {"agree": 2, "disagree": 0}, "on_each_pair's_order": {"agree": 1, "disagree": 0}, "mean_difference": 0.08, "mean_absolute_difference_as_percent_of_the_mean_size": 8.2, "mean_absolute_difference_in_changes_between_members_as_percent_of_their_mean_size": 29.2}, "RPBE against r²SCAN+rVV10": {"on_each_member's_sign": {"agree": 2, "disagree": 0}, "on_each_pair's_order": {"agree": 1, "disagree": 0}, "mean_difference": 0.045, "mean_absolute_difference_as_percent_of_the_mean_size": 6.7, "mean_absolute_difference_in_changes_between_members_as_percent_of_their_mean_size": 27.1}}}]}